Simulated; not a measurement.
{"formula": "CrGeSe3", "space_group": "R-3", "property": "dielectric response", "method": {"name": "r²SCAN+rVV10 finite displacements for the vibrations and the Born charges, by forces and Berry phases, and HSE06 perturbation theory for the electronic permittivity, at 0 K, in its magnetic order", "program": "dft", "known_error": "In our tests of this method on magnetic insulators in which HSE06 gave a value, most of them with a U, the electronic permittivity was typically 5% from the measured one (12 crystals, whose mean errors reached 10%), and the static one typically 7% (15, many measured at room temperature, whose mean errors reached 21%), but no tested crystal was made of layers or chains."}, "notes": ["Perturbation theory here doesn't take r²SCAN with spin, so the electronic permittivity is HSE06's, on the same structure.", "The indices and the reflectance, at normal incidence, hold well below the gap and above the vibrations, and the polarisability is by Clausius and Mossotti's relation. A single permittivity is a mean over directions, and the single index and the reflectance follow from the mean electronic permittivity. The principal indices are listed lowest first, and the birefringence is their spread.", "Tensors have x along a and y in the plane of a and b, and a Born tensor is that of the atom at its site's listed position, with a row for each direction of the field.", "The listed frequencies are harmonic, at Γ and transverse, with each degenerate set given once. Stability away from Γ wasn't calculated.", "The remaining notes are on the crystal's structure and ground state.", "Without a U, the gap in r²SCAN+rVV10 of a compound with moments on an open d shell can be several times too narrow.", "r²SCAN+rVV10 can choose the wrong magnetic order, or give one to a crystal that really has none."], "caution": "Some of these results are doubtful; see the notes after them.", "structure": {"cell": {"a": 6.327, "c": 19.471}, "sites": [["Cr", "6c", 0, 0, 0.1661], ["Ge", "6c", 0, 0, 0.4401], ["Se", "18f", 0.0022, 0.3693, 0.4169]], "relaxed_in": "r²SCAN+rVV10", "starting_structure": "a guess, made by putting other elements into another crystal's structure, and relaxing or resizing it with learned potentials"}, "values": {"static_permittivity": 10.8, "electronic_permittivity": 8.86, "ionic_permittivity": 1.9, "refractive_index": 2.98, "principal_refractive_indices": [2.42, 3.219, 3.219], "birefringence": 0.798, "reflectance_below_the_gap": 0.247, "electronic_polarisability_Å3_per_formula_unit": 19.4, "static_permittivity_tensor": [[13.0, 0, 0], [0, 13.0, 0], [0, 0, 6.19]], "electronic_permittivity_tensor": [[10.4, 0, 0], [0, 10.4, 0], [0, 0, 5.86]], "born_charges_e": [{"site": "Cr", "mean": 1.6, "tensor": [[2.03, 0, 0], [0, 2.03, 0], [0, 0, 0.75]]}, {"site": "Ge", "mean": 1.97, "tensor": [[2.65, 0.02, 0], [-0.02, 2.65, 0], [0, 0, 0.62]]}, {"site": "Se", "mean": -1.19, "tensor": [[-1.6, -0.04, 0.42], [-0.02, -1.52, -0.56], [0.13, -0.07, -0.46]]}], "infrared_active_frequencies_cm-1": [91, 117, 146, 157, 194, 240, 277, 289], "permittivity_that_each_adds": [0.07, 0.76, 0.0, 0.0, 0.0, 0.59, 0.04, 0.43], "other_optical_frequencies_cm-1": [105, 108, 128, 155, 157, 196, 231, 244, 277, 332], "highest_polar_longitudinal_frequency_cm-1": 300}, "ground_state": {"method": "r²SCAN+rVV10", "program": "dft", "energy_above_hull_meV_per_atom": 0, "magnetic_order": "ferromagnetic"}, "notes_on_the_results": {"notes": ["Of the 1.90 that the ions add to the mean permittivity, 0.76 comes from the vibration at 117 cm⁻¹ (kinetic energy 81% Se and 15% Ge), 0.59 from that at 240 cm⁻¹ (79% Cr and 21% Se) and 0.43 from that at 289 cm⁻¹ (57% Ge and 43% Se). The polar vibrations' mean frequency, weighted by what each adds and taken over inverse squares, is 160 cm⁻¹. That leaves out those under 117 cm⁻¹, which together add only 0.07.", "The lowest optical vibration's kinetic energy is 64% Ge and 26% Se, and the highest one's 94% Ge.", "Where the gap without exact exchange is narrow or closed, as it is here, HSE06's electronic permittivity can be far off.", "The structure's symmetry forbids piezoelectricity.", "For comparison, the crystal was relaxed again and calculated wholly in PBEsol, with a U of 2.8 eV on Cr, without dispersion forces. Its volume there is 0.2% larger. Its gap on the k-mesh is then 0.64 eV. That gives a mean electronic permittivity of 11.73 and a static one of 13.4, with the lowest vibration at 83 cm⁻¹. That relaxation, and any run in PBEsol with phonons or Berry phases, count in this record's times, but not in its values."]}, "run_times": {"this_property": ["r²SCAN+rVV10 finite-difference Γ-point phonons with their ground state (10 atoms, 100 k-points, spin-polarised): 1.8 min on 16 vCPUs (AMD EPYC).", "r²SCAN+rVV10 single point with Berry-phase polarisation, 11 runs (10 atoms, 6×6×6 k-mesh, spin-polarised): 13 to 72 s each on 16 vCPUs (AMD EPYC), summing to 8.1 min.", "HSE06 single point (10 atoms, 50 k-points, spin-polarised): 37 s on 16 vCPUs (AMD EPYC).", "HSE06 DFPT permittivity and Born charges with their ground state (10 atoms, 50 k-points, further k-points of its own for the field's response, spin-polarised): 5.3 min on 32 vCPUs (AMD EPYC).", "PBEsol+U single point, 2 runs (10 atoms, spin-polarised): 9 s (50 k-points) and 22 s (200 k-points) on 4 vCPUs (AMD EPYC).", "PBEsol+U relaxation, 2 runs (10 atoms, spin-polarised): 9 s (196 k-points, 2 steps) and 14 s (98 k-points, 8 steps) on 16 vCPUs (AMD EPYC).", "PBEsol+U single point with band energies (10 atoms, 196 k-points, bands at 114 k-points, spin-polarised): 17 s on 16 vCPUs (AMD EPYC).", "PBEsol+U single point with band energies, 2 runs (10 atoms, 196 k-points, spin-polarised): 26 s (bands at 30 k-points) and 28 s (bands at 33 k-points) on 4 vCPUs (AMD EPYC).", "PBEsol+U DFPT Γ-point phonons, permittivity and Born charges with their ground state (10 atoms, 100 k-points, further k-points of its own for the field's response, spin-polarised): 1.9 min on 16 vCPUs (AMD EPYC).", "Together these used 6.4 vCPU-hours."]}}